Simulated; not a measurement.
{"material": "amorphous SiO₂/largely crystalline HfO₂ with an oxide layer of 75% C and 25% La", "family": "dipole layers between amorphous silica and largely crystalline hafnia", "design": {"dopant": "La", "codopant": "C", "share": 75}, "added_cations_1e14_per_cm2": {"C": 5.44, "La": 1.81}, "method": "Learned potentials made this structure. NEP89 quenched the two films, and PET-MAD relaxed them, and then, with every mass set to 25 u, melted the middle of the stack at 5000 K, held it at 3200 K for 4.5 ps, cooled it to 1400 K in 9 ps and then to 100 K, and relaxed it. r²SCAN at 500 eV (PAW, Γ point, dipole correction) then relaxed it for up to 12 steps, towards 0.12 eV/Å. Atoms tagged 0 stayed where the potentials put them, and those tagged 2 moved as one body. The undoped stacks' and crystalline oxides' values were calculated beforehand in the DFT code, with the same PAW files. A threshold shift is the vacuum step of a blank, which is the same stack with a layer of HfO₂, less this stack's. In trials with C alone, no chain of bonds joined the silica to the hafnia in 12 of 16 cells. The shift of such a cell is that of two separate faces with the oxide between them, and not of a bonded gate stack. About half of the carbon was free CO₂.", "check_against_measurements": "This method missed its check: for six elements, differences between mean shifts were 0.32 V off, where 0.25 was allowed and predicting no change gives 0.44. That supports a large change's direction, and not its size. The other quantities are unchecked.", "limits": "There is no silicon channel, gate metal or fixed charge, and the layer was put at the interface by hand. The potentials have no explicit long-range electrostatics. PET-MAD's energies favour large dipoles more than r²SCAN's do, so it probably exaggerates differences between layers. The slab's free faces can set its gap. The melt's height is fixed by an assumed volume for each oxide, which the added thickness mostly repeats.", "note": "This is one small glass. Its step scatters from glass to glass by 0.6 to 1.2 V, depending on the layer, so only the mean of many is a prediction. A state's shares are as the DFT code divides it among the atoms, and another division would give other shares.", "zero_of_the_shifts": "The blank only adds HfO₂ to HfO₂, which should shift nothing, yet its vacuum step lies 0.26 ± 0.05 V from that of the stack with no layer, for an unknown cause. So the zero of these shifts is unsure by about that much, and those from the blank were mostly more negative than the measured ones.", "r2SCAN": {"vacuum_step_hafnia_less_silica_eV": 0.805, "slab_gap_eV": 3.357, "highest_filled_state_shares": {"O": 0.95, "Si": 0.0, "Hf": 0.05, "C": 0.0, "La": 0.0}, "lowest_empty_state_shares": {"O": 0.67, "Si": 0.3, "Hf": 0.0, "C": 0.01, "La": 0.0}, "threshold_shift_V": -2.325, "largest_force_left_eV_per_angstrom": 0.176, "dopants": {"C": {"effective_coordination_number": 2.27, "oxygen_bond_angstrom": 1.201, "share_of_its_oxygens_on_Si": 0.0, "share_of_its_oxygens_on_Hf": 0.36}, "La": {"effective_coordination_number": 4.8, "oxygen_bond_angstrom": 2.384, "share_of_its_oxygens_on_Si": 0.0, "share_of_its_oxygens_on_Hf": 0.75}}, "Si_O_Si_bridges": 48, "oxygens_on_one_Si": 0, "O_O_bonds": 0}, "structure_from_the_learned_potentials": {"cell_angstrom": [10.5, 10.5, 30.0], "elements": "O Si O Si O O O Si O O Si Si O O Si Si O Si O Si O O O O O O Si O O Si Si O Si O O O O O O O O O Si O Si Si Si Si O O O O O O O O Si Si O O O O Si Si O O Si O O O O Si O O Hf O Hf O O O O O O O Hf Hf O Hf O O O O O O O O O O O Hf O Hf O O O Hf Hf O Hf O Hf O O O O Hf O O O O O Hf Hf Hf O Hf O Hf O O O O O Hf Hf O Hf Hf Hf O Hf O Hf O O C O O C C O C O O O O O O O La La C O O O C O", "tags": "10011010111001110001011000111001110010000001100101111000100010110011111012112111111111122212211122222221211122212221212122211111222121122221112211111111111111111111111", "positions_angstrom": [[6.078, 1.27, 12.189], [8.084, 5.656, 6.485], [2.458, 1.23, 7.681], [0.55, 1.523, 11.826], [4.069, 6.028, 9.78], [4.621, 7.228, 5.39], [2.491, 3.066, 9.737], [8.967, 0.831, 7.07], [4.174, 7.051, 12.135], [5.812, 7.985, 10.277], [2.886, 3.324, 11.282], [7.81, 8.662, 6.687], [7.625, 8.585, 8.32], [9.384, 7.948, 12.701], [3.161, 6.282, 11.098], [6.554, 9.135, 9.404], [8.011, 5.58, 8.114], [2.859, 3.557, 5.652], [8.404, 7.239, 6.158], [8.461, 6.711, 12.103], [5.014, 1.647, 7.128], [8.963, 5.197, 12.497], [9.786, 2.584, 11.915], [6.356, 9.006, 6.055], [0.539, 3.223, 7.85], [4.599, 8.04, 7.854], [5.956, 2.544, 11.172], [9.299, 4.358, 10.044], [6.882, 6.898, 12.505], [5.016, 5.669, 5.804], [3.93, 6.607, 8.28], [7.216, 10.068, 10.563], [1.245, 7.384, 9.115], [2.618, 4.877, 11.692], [9.648, 1.973, 6.121], [4.716, 5.544, 7.382], [0.851, 0.902, 10.347], [10.43, 6.488, 8.838], [6.643, 5.344, 5.72], [5.637, 10.237, 8.643], [2.336, 6.854, 8.038], [2.965, 3.714, 7.264], [6.07, 1.26, 8.275], [7.251, 3.465, 11.514], [5.63, 7.733, 11.881], [10.417, 3.417, 6.331], [4.815, 8.59, 6.324], [9.532, 9.548, 12.298], [9.85, 0.458, 8.364], [9.686, 9.497, 10.688], [8.16, 10.213, 12.93], [1.92, 2.345, 12.187], [1.872, 7.164, 10.625], [3.967, 4.629, 5.057], [7.546, 1.38, 7.628], [0.984, 8.976, 8.929], [6.773, 10.33, 12.092], [3.644, 0.997, 6.539], [3.87, 9.921, 6.109], [9.304, 4.615, 6.1], [4.484, 3.128, 11.521], [1.226, 3.705, 5.349], [9.05, 5.804, 9.333], [8.839, 3.864, 11.52], [8.76, 9.914, 6.282], [3.258, 1.998, 5.293], [0.105, 10.193, 9.544], [5.704, 9.208, 12.594], [5.982, 2.18, 9.601], [8.46, 6.786, 10.481], [0.18, 0.176, 12.753], [2.073, 2.758, 8.216], [3.298, 9.477, 14.722], [3.239, 9.101, 23.121], [8.387, 3.728, 19.601], [6.725, 2.488, 19.31], [1.487, 7.987, 23.406], [3.195, 10.193, 19.262], [1.499, 10.455, 21.176], [0.956, 1.136, 16.785], [3.492, 5.034, 19.106], [8.403, 5.11, 21.165], [5.052, 10.458, 20.919], [4.978, 2.485, 21.268], [3.227, 1.166, 20.763], [3.192, 6.267, 20.736], [6.788, 10.132, 18.932], [10.238, 0.074, 24.509], [8.486, 4.172, 24.935], [4.985, 4.171, 24.943], [5.103, 3.719, 17.055], [8.489, 1.366, 24.884], [1.489, 9.426, 24.933], [5.024, 7.732, 21.192], [6.706, 5.063, 19.085], [10.365, 7.814, 19.463], [10.236, 9.101, 23.12], [8.486, 9.423, 24.935], [4.987, 6.614, 24.886], [3.238, 5.321, 24.511], [10.234, 1.324, 22.925], [3.239, 0.07, 24.512], [1.484, 6.615, 24.878], [8.458, 2.46, 21.281], [1.483, 1.367, 24.882], [10.278, 1.203, 20.771], [10.17, 6.325, 20.806], [10.041, 2.598, 19.27], [6.737, 0.072, 24.512], [3.24, 3.852, 23.12], [8.485, 2.736, 23.409], [8.484, 7.732, 21.267], [6.733, 3.852, 23.122], [3.239, 1.324, 22.929], [4.988, 9.422, 24.939], [1.512, 9.04, 19.793], [6.732, 6.575, 22.93], [1.524, 7.693, 21.343], [6.735, 9.103, 23.119], [9.413, 5.516, 18.99], [10.237, 6.574, 22.925], [8.486, 7.987, 23.409], [6.736, 5.32, 24.513], [8.649, 8.976, 19.601], [8.565, 8.305, 17.526], [7.907, 6.312, 17.759], [8.295, 4.083, 17.249], [4.866, 8.97, 19.538], [1.49, 4.173, 24.935], [3.238, 6.575, 22.928], [4.99, 1.365, 24.888], [5.013, 5.16, 21.093], [8.488, 6.612, 24.879], [4.991, 3.746, 19.6], [6.716, 6.305, 20.868], [10.238, 3.85, 23.12], [4.987, 7.984, 23.41], [1.489, 2.736, 23.408], [10.238, 5.321, 24.508], [9.176, 0.843, 16.493], [6.756, 1.074, 20.77], [4.958, 8.595, 17.349], [4.986, 2.734, 23.412], [6.736, 1.326, 22.928], [1.36, 8.216, 14.542], [9.4, 4.553, 16.655], [4.081, 6.725, 16.413], [10.336, 10.273, 19.237], [5.598, 3.957, 16.03], [10.318, 1.0, 16.661], [5.644, 0.812, 15.091], [2.333, 8.836, 14.636], [6.314, 7.036, 16.522], [6.067, 4.125, 14.992], [3.456, 2.424, 19.174], [3.699, 1.924, 14.512], [6.895, 7.571, 19.277], [8.469, 10.476, 20.958], [9.23, 5.76, 16.204], [7.025, 9.58, 16.7], [1.541, 3.781, 18.771], [5.029, 7.376, 16.755], [1.516, 2.438, 21.165], [3.169, 7.734, 19.373], [1.36, 5.254, 20.592], [4.653, 1.349, 14.788], [10.484, 3.942, 16.654]]}, "structure_after_r2SCAN": {"cell_angstrom": [10.5, 10.5, 30.0], "elements": "O Si O Si O O O Si O O Si Si O O Si Si O Si O Si O O O O O O Si O O Si Si O Si O O O O O O O O O Si O Si Si Si Si O O O O O O O O Si Si O O O O Si Si O O Si O O O O Si O O Hf O Hf O O O O O O O Hf Hf O Hf O O O O O O O O O O O Hf O Hf O O O Hf Hf O Hf O Hf O O O O Hf O O O O O Hf Hf Hf O Hf O Hf O O O O O Hf Hf O Hf Hf Hf O Hf O Hf O O C O O C C O C O O O O O O O La La C O O O C O", "tags": "10011010111001110001011000111001110010000001100101111000100010110011111012112111111111122212211122222221211122212221212122211111222121122221112211111111111111111111111", "positions_angstrom": [[6.104, 1.286, 12.174], [8.084, 5.656, 6.485], [2.458, 1.23, 7.681], [0.559, 1.521, 11.822], [4.067, 6.032, 9.778], [4.621, 7.228, 5.39], [2.486, 3.068, 9.732], [8.967, 0.831, 7.07], [4.178, 7.074, 12.117], [5.816, 8.0, 10.277], [2.888, 3.328, 11.283], [7.81, 8.662, 6.687], [7.625, 8.585, 8.32], [9.376, 7.961, 12.699], [3.163, 6.291, 11.105], [6.557, 9.138, 9.404], [8.011, 5.58, 8.114], [2.859, 3.557, 5.652], [8.404, 7.239, 6.158], [8.478, 6.696, 12.116], [5.014, 1.647, 7.128], [8.976, 5.178, 12.463], [9.785, 2.564, 11.878], [6.356, 9.006, 6.055], [0.539, 3.223, 7.85], [4.599, 8.04, 7.854], [5.959, 2.558, 11.163], [9.316, 4.348, 10.018], [6.898, 6.9, 12.476], [5.016, 5.669, 5.804], [3.93, 6.607, 8.28], [7.237, 10.083, 10.542], [1.245, 7.383, 9.118], [2.623, 4.88, 11.681], [9.648, 1.973, 6.121], [4.716, 5.544, 7.382], [0.866, 0.89, 10.343], [10.43, 6.488, 8.838], [6.643, 5.344, 5.72], [5.637, 10.237, 8.643], [2.336, 6.854, 8.038], [2.965, 3.714, 7.264], [6.07, 1.26, 8.275], [7.264, 3.469, 11.451], [5.642, 7.733, 11.887], [10.417, 3.417, 6.331], [4.815, 8.59, 6.324], [9.547, 9.544, 12.291], [9.85, 0.458, 8.364], [9.682, 9.501, 10.681], [8.162, 10.221, 12.923], [1.928, 2.338, 12.171], [1.874, 7.169, 10.62], [3.967, 4.629, 5.057], [7.546, 1.38, 7.628], [0.984, 8.976, 8.929], [6.778, 10.345, 12.061], [3.644, 0.997, 6.539], [3.87, 9.921, 6.109], [9.304, 4.615, 6.1], [4.484, 3.126, 11.505], [1.226, 3.705, 5.349], [9.053, 5.802, 9.338], [8.849, 3.855, 11.496], [8.76, 9.914, 6.282], [3.258, 1.998, 5.293], [0.109, 10.193, 9.543], [5.74, 9.215, 12.59], [5.964, 2.179, 9.591], [8.478, 6.783, 10.487], [0.18, 0.175, 12.741], [2.073, 2.758, 8.216], [3.275, 9.684, 14.225], [3.558, 9.299, 22.129], [8.698, 3.915, 18.614], [7.034, 2.694, 18.328], [1.805, 8.184, 22.415], [3.512, 10.397, 18.259], [1.819, 10.652, 20.182], [1.148, 1.362, 15.966], [3.806, 5.239, 18.133], [8.727, 5.309, 20.169], [5.354, 10.654, 19.938], [5.286, 2.679, 20.272], [3.544, 1.368, 19.767], [3.503, 6.466, 19.759], [7.094, 10.325, 17.984], [10.556, 0.271, 23.518], [8.805, 4.369, 23.944], [5.304, 4.368, 23.951], [5.431, 4.09, 16.128], [8.807, 1.563, 23.893], [1.808, 9.623, 23.942], [5.356, 7.93, 20.186], [7.037, 5.269, 18.106], [10.672, 8.015, 18.474], [10.555, 9.299, 22.128], [8.804, 9.621, 23.944], [5.305, 6.812, 23.894], [3.557, 5.519, 23.52], [10.553, 1.522, 21.933], [3.558, 0.268, 23.52], [1.802, 6.813, 23.887], [8.775, 2.661, 20.28], [1.802, 1.564, 23.89], [10.592, 1.404, 19.787], [10.483, 6.526, 19.823], [10.338, 2.78, 18.26], [7.056, 0.269, 23.52], [3.558, 4.049, 22.129], [8.804, 2.933, 22.418], [8.803, 7.933, 20.28], [7.052, 4.05, 22.13], [3.557, 1.522, 21.938], [5.306, 9.62, 23.947], [1.827, 9.239, 18.809], [7.05, 6.773, 21.938], [1.841, 7.891, 20.345], [7.053, 9.3, 22.128], [9.765, 5.687, 17.99], [10.555, 6.771, 21.934], [8.804, 8.184, 22.418], [7.054, 5.518, 23.522], [8.966, 9.189, 18.636], [8.906, 8.53, 16.533], [8.258, 6.514, 16.81], [8.573, 4.332, 16.206], [5.174, 9.173, 18.564], [1.808, 4.371, 23.944], [3.557, 6.772, 21.936], [5.309, 1.563, 23.896], [5.334, 5.359, 20.117], [8.807, 6.81, 23.888], [5.304, 3.959, 18.633], [7.038, 6.504, 19.891], [10.557, 4.047, 22.128], [5.306, 8.182, 22.419], [1.807, 2.933, 22.416], [10.556, 5.519, 23.517], [9.344, 1.146, 15.764], [7.062, 1.272, 19.792], [5.28, 8.734, 16.383], [5.305, 2.932, 22.42], [7.054, 1.524, 21.936], [1.672, 8.028, 13.967], [9.686, 4.774, 15.613], [4.444, 6.919, 15.335], [10.646, 10.481, 18.257], [5.77, 4.345, 15.046], [10.497, 1.27, 15.92], [5.357, 1.112, 15.278], [2.488, 8.838, 14.108], [6.664, 7.216, 15.546], [6.088, 4.506, 13.948], [3.79, 2.619, 18.158], [3.457, 2.342, 14.772], [7.266, 7.763, 18.282], [8.782, 10.681, 19.983], [9.549, 6.001, 15.189], [7.354, 9.779, 15.75], [1.842, 3.977, 17.812], [5.383, 7.554, 15.751], [1.832, 2.642, 20.134], [3.484, 7.933, 18.39], [1.671, 5.456, 19.61], [4.384, 1.709, 15.039], [10.746, 4.124, 15.585]]}, "run_times": ["melt and quench of 2 cells with the learned potential PET-MAD, 64 runs (167 atoms): 2,798 to 6,594 s each on 4 vCPUs (AMD EPYC, Intel Xeon).", "r²SCAN relaxation, 121 runs (167 atoms): 194 to 1,022 s each on 16 vCPUs (AMD EPYC, Intel Xeon).", "HSE06 single point, 4 runs (167 atoms): 457 to 934 s each on 16 vCPUs (AMD EPYC, Intel Xeon)."]}